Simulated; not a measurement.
{"formula": "SrEuBr2F2", "space_group": "P4mm", "property": "Bader charges", "method": {"name": "r²SCAN+rVV10, with Bader's analysis of the density", "program": "our DFT code", "known_error": "In our tests on over 100 crystals, our DFT code's and VASP's mean charges of an element differed by 0.01 e in the median, and by about 0.3 e at most, in perchlorates, where our DFT code's match a calculation with all the electrons."}, "notes": ["A Bader charge is not an oxidation state: in a salt it's usually smaller, and in an alloy it also counts how the atoms share the space.", "Our own script averages the atoms' charges, and gives any maximum of the density on a bond between two like atoms of a non-metal or metalloid to those atoms.", "The remaining notes are on the crystal's structure and ground state.", "r²SCAN can make the volume of a compound of divalent Eu 5% too small.", "r²SCAN puts europium's filled 4f states too high, so the real gap may be much wider than r²SCAN's.", "r²SCAN+rVV10 can choose the wrong magnetic order, or give one to a crystal that really has none."], "caution": "The crystal's structure or ground state is in some doubt; see the notes after the results.", "structure": {"cell": {"a": 4.182, "c": 7.281}, "sites": [["Sr", "1a", 0, 0, 0], ["Eu", "1b", 0.5, 0.5, 0.3761], ["Br", "1a", 0, 0, 0.5352], ["Br", "1b", 0.5, 0.5, 0.8314], ["F", "2c", 0.5, 0, 0.1858]], "relaxed_in": "r²SCAN+rVV10", "starting_structure": "a calculated one, made by putting other elements into a structure from the Materials Project or the Crystallography Open Database and relaxing it with the learned potential PET-OMat"}, "values": {"mean_charges_e": {"Sr": 1.66, "Eu": 1.62, "Br": -0.78, "F": -0.86}, "mean_basin_volumes_Å3": {"Sr": 17.0, "Eu": 18.6, "Br": 32.7, "F": 13.2}}, "ground_state": {"method": "r²SCAN+rVV10", "program": "our DFT code", "energy_above_hull_meV_per_atom": 0, "magnetic_order": "ferromagnetic", "kind_of_order_is_decided_in_this_method": false}, "notes_on_the_results": {"notes": ["The remaining notes are on the crystal's structure and ground state.", "The crystal's relaxation moved far from the starting structure.", "The crystal's strongest bonds, judged by their lengths, formed layers before its relaxation, and now form a three-dimensional network.", "The magnetic order is undecided, since the lowest states are too close to rank with confidence.", "The gap depends on the order: in r²SCAN+rVV10 and on the same k-points, another state, with opposed spins and no net moment, has a gap that is 0.12 eV wider."]}, "run_times": {"this_property": ["Our DFT code, r²SCAN+rVV10 single point with Bader charges (6 atoms, 300 k-points, spin-polarised): 80 s on 4 vCPUs (Intel Xeon)."]}}